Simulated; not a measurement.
{"formula": "Hg3O2Cl2", "space_group": "P2_1/c", "property": "relaxed structure and formation energy", "method": {"name": "r²SCAN", "program": "dft", "known_error": "On oxides and halides in our tests, it missed measured formation enthalpies by 0.07 eV per atom and volumes by 1% on average. Its competing phases and elements may have used one too. Put on one zero, their energies agreed within 0.13 meV per atom in nine of ten, but about one magnetic run in fifty ended in another state."}, "notes": ["A learned potential took the relaxation's first steps, and DFT finished it. No distortion of lower symmetry was looked for, except any that an order of spins or orbitals brings, so the crystal may be unstable against one.", "The values with spin–orbit coupling rest on a further run, with no atom moved. All the others leave it out.", "The hull is built from a list of measured and predicted phases of these elements, in the same method. Most of those were relaxed by a learned potential and then loosely by DFT, which in a few left the potential's cell as it was.", "A label such as Hg1 counts that element's sites, in the structure's order.", "The formation energy is relative to solid Hg, O₂ molecules and Cl₂ molecules.", "The relaxed crystal is itself among the listed phases, one from the Materials Project."], "caution": "Some of these results are doubtful; see the notes after them.", "values": {"formation_energy_eV_per_atom": -0.581, "energy_above_hull_meV_per_atom": 9, "cohesive_energy_eV_per_atom": 1.96, "band_gap_eV": 0.57, "gap_is_direct": false, "least_direct_gap_eV": 0.59, "density_g_per_cm3": 8.43, "volume_Å3_per_atom": 19.83, "magnetic_order": "none", "formation_energy_with_spin_orbit_eV_per_atom": -0.573, "band_gap_with_spin_orbit_eV": 0.52, "least_direct_gap_with_spin_orbit_eV": 0.52, "dimensions_of_bonding": 3, "is_polar": false, "nearest_neighbours_Å": {"Hg–O": 2.07, "Hg–Cl": 2.72}, "neighbours": {"Hg1": "2 O at 2.07 Å (180° apart) and 4 Cl (2 at 2.99 and 2 at 3.03 Å)", "Hg2": "3 O (1 at 2.20, 1 at 2.30 and 1 at 2.36 Å) and 3 Cl (1 at 2.72, 1 at 2.88 and 1 at 3.21 Å) [1 more Cl at 3.68 Å]", "O": "4 Hg at 2.07 to 2.36 Å", "Cl": "5 Hg at 2.72 to 3.21 Å"}, "shortest_distances_of_other_pairs_Å": {"Hg–Hg": 3.5}, "lowest_mixture_of_other_formulas": [{"formula": "Hg5O4Cl2", "space_group": "Ibam", "share_of_atoms": 0.673, "formation_energy_eV_per_atom": -0.529, "structure_is_from": "the Materials Project"}, {"formula": "Hg3OCl4", "space_group": "P2_13", "share_of_atoms": 0.327, "formation_energy_eV_per_atom": -0.715, "structure_is_from": "the Materials Project"}], "energy_above_that_mixture_meV_per_atom": 9}, "measured": ["Measured: density 8.53 g/cm³ (monoclinic, black form).", "Measured: density 8.53 g/cm³ (black monoclinic).", "Measured: volume 19.73 Å³/atom (diffraction)."], "structure": {"cell": {"a": 6.314, "b": 6.947, "c": 6.903, "beta": 113.52}, "sites": [["Hg", "2a", 0, 0, 0], ["Hg", "4e", 0.4188, 0.1388, 0.7643], ["O", "4e", 0.3283, 0.1039, 0.0625], ["Cl", "4e", 0.2161, 0.6234, 0.9523]], "relaxed_in": "r²SCAN", "before_relaxation": {"source": "a calculated one from the Materials Project", "space_group": "P2_1/c", "cell": {"a": 6.486, "b": 7.104, "c": 6.958, "beta": 113.75}, "sites": [["Hg", "2a", 0, 0, 0], ["Hg", "4e", 0.4232, 0.136, 0.7614], ["O", "4e", 0.325, 0.1039, 0.0604], ["Cl", "4e", 0.2205, 0.6259, 0.9608]]}}, "notes_on_the_results": {"notes": ["With a gap as narrow as this crystal's, r²SCAN can put the wrong valley lowest, as it does in Ge.", "Through its 2 O and 4 Cl, Hg1 shares faces with 2 Hg, and corners with 16 Hg (Hg–O/Cl–Hg 109 to 142°). Through its 3 O and 3 Cl, Hg2 shares a face with 1 Hg, edges with 6 Hg, and corners with 6 Hg (Hg–O/Cl–Hg 114 to 142°).", "Another structure of this formula, a measured one (COD 2106236) in space group P2_1/c too but with its atoms arranged differently, lies 8 meV per atom below the crystal. That structure has a formation energy of −0.589 eV per atom and 20.3 Å³ per atom, and is listed with 56 atoms in its primitive cell. On its own mesh of k-points, that structure's gap is 1.0 eV in r²SCAN.", "No moments survive from a start with parallel spins.", "The band gap is indirect, from a point near k = (0.49, 0.36, 0) to Γ. The least direct gap lies at Γ. Here k is in the reciprocal axes of the conventional cell.", "At its size, the gap in r²SCAN is typically 20 to 40% too narrow, by our tests, and can be under half the real one."]}, "run_times": {"relaxation_and_ground_state": ["r²SCAN single point, 2 runs (14 atoms): 14 s (48 k-points) and 29 s (40 k-points, spin-polarised) on 4 vCPUs (AMD EPYC).", "r²SCAN single point, 2 runs (14 atoms): 9 s (150 k-points) and 10 s (192 k-points) on 16 vCPUs (AMD EPYC).", "r²SCAN relaxation (14 atoms, 72 k-points, 6 steps): 11 s on 16 vCPUs (AMD EPYC).", "r²SCAN single point with band energies, 2 runs (14 atoms, 90 k-points): 7 s (bands at 26 k-points) and 13 s (bands at 162 k-points) on 16 vCPUs (AMD EPYC).", "r²SCAN single point with band energies (14 atoms, 90 k-points, bands at 15 k-points): 21 s on 4 vCPUs (AMD EPYC).", "r²SCAN+SOC single point with band energies (14 atoms, 48 k-points, bands at 13 k-points): 18 s on 16 vCPUs (AMD EPYC).", "Together these used 22 vCPU-minutes."]}}